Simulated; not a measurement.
{"material": "amorphous SiO₂/largely crystalline HfO₂ with an oxide layer of 50% Ge and 50% La, at 3.6×10¹⁴ cations/cm²", "family": "thinner and thicker dipole layers between amorphous silica and largely crystalline hafnia", "design": {"dopant": "La", "codopant": "Ge", "share": 50, "cations": 4}, "added_cations_1e14_per_cm2": {"Ge": 1.81, "La": 1.81}, "method": "Learned potentials made this structure. NEP89 quenched the two films, and PET-MAD relaxed them, and then, with every mass set to 25 u, melted the middle of the stack at 5000 K, held it at 3200 K for 4.5 ps, cooled it to 1400 K in 9 ps and then to 100 K, and relaxed it. r²SCAN at 500 eV (PAW, Γ point, dipole correction) then relaxed it for up to 12 steps, towards 0.12 eV/Å. Atoms tagged 0 stayed where the potentials put them, and those tagged 2 moved as one body. The undoped stacks' and crystalline oxides' values were calculated beforehand in the DFT code, with the same PAW files. A threshold shift is the vacuum step of a blank, which is the same stack with a layer of HfO₂, less this stack's. The blank's layer has as many cations as this one. What HSE06 adds to the blank is taken from a blank with eight. No cell was tested for whether bonds still join the silica to the hafnia.", "check_against_measurements": "At this dose the method failed its check. With La, Al and Y, mean shifts from the blank were 0.165 V off, where predicting no shift gives 0.166, though the three came out in the measured order. From the stack with no layer, which wasn't the check's zero, they were 0.05 V off. The measured values were interpolated or scaled from other doses, and the other elements and quantities are unchecked at this one. No measured shift was compared for Ge. Measured with La alone, in other stacks: −55 mV for each 10¹⁴/cm² (Suarez-Segovia et al., IEEE Electron Device Letters), and −0.35 V from a cap of unknown dose (Sato et al., VLSI Symposium 2008).", "limits": "There is no silicon channel, gate metal or fixed charge, and the layer was put at the interface by hand. The potentials have no explicit long-range electrostatics. PET-MAD's energies favour large dipoles more than r²SCAN's do, so it probably exaggerates differences between layers. The slab's free faces can set its gap. The melt's height is fixed by an assumed volume for each oxide, which the added thickness mostly repeats.", "note": "This is one small glass. Its step scatters from glass to glass by 0.6 to 1.2 V, depending on the layer, so only the mean of many is a prediction. A state's shares are as the DFT code divides it among the atoms, and another division would give other shares.", "zero_of_the_shifts": "The blank only adds HfO₂ to HfO₂, which should shift nothing, yet its vacuum step lies 0.21 ± 0.05 V from that of the stack with no layer, for an unknown cause. So the zero of these shifts is unsure by about that much, and those from the blank were mostly more negative than the measured ones.", "threshold_shift_of_all_cells_V": {"mean": -0.225, "standard_error": 0.069, "cells": 127, "mean_from_the_stack_with_no_layer": -0.007}, "r2SCAN": {"vacuum_step_hafnia_less_silica_eV": -2.055, "slab_gap_eV": 4.329, "highest_filled_state_shares": {"Si": 0.03, "O": 0.94, "Hf": 0.0, "La": 0.02, "Ge": 0.0}, "lowest_empty_state_shares": {"Si": 0.0, "O": 0.4, "Hf": 0.6, "La": 0.0, "Ge": 0.0}, "threshold_shift_V": 0.893, "largest_force_left_eV_per_angstrom": 0.113, "dopants": {"Ge": {"effective_coordination_number": 3.97, "oxygen_bond_angstrom": 1.756, "share_of_its_oxygens_on_Si": 0.25, "share_of_its_oxygens_on_Hf": 0.62}, "La": {"effective_coordination_number": 4.29, "oxygen_bond_angstrom": 2.349, "share_of_its_oxygens_on_Si": 0.56, "share_of_its_oxygens_on_Hf": 0.44}}, "Si_O_Si_bridges": 44, "oxygens_on_one_Si": 8, "O_O_bonds": 0}, "structure_from_the_learned_potentials": {"cell_angstrom": [10.5, 10.5, 28.0], "elements": "Si Si O O Si O O Si O Si Si Si O O O O Si Si O O O O Si O O O O O Si O Si O O O O O Si O Si O Si O O O O O O O O O Si O Si Si Si Si O Si O O O O O Si Si O O O O O O Si O Hf O Hf O O O O O O O O O Hf O Hf Hf O O O O O O Hf Hf O Hf Hf O O O O O O Hf Hf O Hf Hf Hf O O Hf O Hf O O Hf O Hf O O Hf Hf O Hf O O O O O O Hf O O O O Hf O Hf O O La O O La O O O Ge O O Ge", "tags": "01100001000110100010110101011010010101101011100000010111000111101101010122212111112121121221121211112112222111212221222222221211222111221122111111111111111", "positions_angstrom": [[4.136, 7.156, 6.348], [8.306, 10.003, 12.502], [7.797, 4.246, 11.218], [8.192, 3.64, 8.666], [0.783, 10.255, 6.0], [3.46, 0.611, 9.032], [5.888, 6.121, 8.567], [5.116, 7.111, 12.094], [10.328, 5.417, 7.945], [1.398, 2.364, 6.494], [1.23, 7.497, 5.919], [10.124, 6.139, 13.202], [8.662, 9.339, 11.102], [1.045, 3.868, 6.07], [3.572, 2.346, 10.598], [9.166, 0.664, 8.865], [3.33, 0.616, 7.425], [4.938, 7.411, 8.964], [8.744, 5.179, 13.542], [4.761, 0.127, 6.886], [6.21, 4.308, 13.283], [10.053, 2.608, 13.516], [5.347, 4.935, 7.545], [2.99, 0.152, 11.826], [4.253, 4.158, 8.454], [0.496, 4.13, 15.382], [7.31, 9.97, 7.101], [1.346, 6.584, 9.919], [9.822, 8.21, 10.981], [4.71, 5.647, 6.229], [8.899, 3.836, 10.114], [0.608, 2.029, 7.875], [0.932, 1.259, 5.365], [1.173, 0.897, 10.156], [3.703, 7.352, 7.907], [2.225, 4.311, 10.314], [5.804, 9.42, 7.169], [4.82, 4.421, 11.063], [7.376, 5.127, 12.508], [8.168, 1.87, 6.72], [10.469, 1.514, 9.302], [9.794, 10.191, 6.596], [7.848, 1.074, 12.391], [7.373, 9.044, 13.363], [4.804, 8.461, 13.014], [0.265, 6.257, 5.476], [1.03, 7.616, 7.549], [5.348, 8.243, 6.101], [2.071, 10.156, 7.018], [5.714, 8.797, 8.673], [7.937, 3.423, 7.093], [9.794, 2.526, 10.368], [8.584, 0.428, 7.343], [2.784, 0.943, 10.456], [3.753, 3.821, 10.006], [1.05, 5.262, 10.806], [6.418, 3.913, 6.916], [10.377, 4.962, 6.383], [2.784, 7.264, 5.491], [4.616, 7.389, 10.565], [0.226, 6.856, 14.51], [10.036, 4.958, 10.323], [8.129, 1.871, 14.896], [0.256, 6.779, 8.714], [4.662, 4.441, 12.712], [0.74, 8.734, 11.494], [2.973, 2.084, 6.795], [9.625, 7.68, 9.441], [0.846, 8.879, 5.149], [0.895, 5.389, 12.436], [8.918, 4.305, 6.138], [8.958, 1.437, 13.579], [3.569, 0.362, 22.787], [10.188, 7.36, 21.324], [6.055, 2.11, 21.023], [8.819, 5.613, 18.769], [6.052, 5.609, 21.031], [4.708, 7.356, 19.195], [7.075, 1.765, 17.758], [7.465, 4.415, 16.213], [5.067, 5.592, 17.328], [9.925, 7.356, 19.29], [0.803, 9.108, 21.031], [10.069, 3.848, 19.207], [0.801, 5.611, 21.037], [1.002, 6.926, 16.44], [10.073, 5.678, 17.226], [2.276, 2.111, 22.415], [5.917, 7.476, 17.345], [8.817, 3.859, 22.792], [8.778, 2.115, 20.828], [2.261, 5.422, 16.856], [4.6, 9.042, 17.246], [3.531, 2.117, 20.831], [9.605, 0.358, 19.099], [10.188, 3.86, 21.32], [3.372, 2.226, 18.558], [2.251, 3.961, 18.988], [0.859, 3.901, 17.451], [8.744, 2.214, 18.71], [6.053, 9.109, 21.028], [9.692, 2.668, 17.008], [9.617, 10.403, 13.464], [3.529, 9.108, 20.835], [3.566, 3.859, 22.79], [8.775, 5.609, 20.835], [2.274, 5.609, 22.42], [3.331, 9.0, 18.77], [7.179, 9.498, 17.717], [8.954, 8.994, 18.573], [2.274, 9.108, 22.419], [5.726, 0.327, 17.146], [8.817, 0.362, 22.782], [8.816, 7.36, 22.794], [7.524, 9.108, 22.416], [7.626, 7.109, 18.269], [10.192, 0.36, 21.315], [6.376, 3.858, 22.841], [3.526, 5.609, 20.834], [7.525, 2.111, 22.412], [3.566, 7.359, 22.788], [4.941, 0.36, 21.317], [6.378, 0.362, 22.841], [1.126, 3.858, 22.847], [3.415, 5.637, 18.617], [7.523, 5.608, 22.418], [4.189, 6.02, 12.87], [6.111, 3.72, 17.475], [1.128, 0.361, 22.842], [1.126, 7.362, 22.851], [6.375, 7.36, 22.844], [1.385, 0.352, 15.021], [4.536, 0.424, 19.06], [2.091, 10.395, 17.948], [4.938, 3.859, 21.316], [8.778, 9.106, 20.833], [4.724, 3.769, 19.127], [10.381, 8.889, 17.02], [0.804, 2.112, 21.028], [4.938, 7.358, 21.318], [6.667, 6.556, 12.118], [9.019, 3.611, 15.273], [7.518, 4.016, 18.896], [2.088, 2.406, 16.97], [1.884, 2.597, 14.438], [2.141, 8.46, 15.739], [5.583, 10.417, 15.179], [2.058, 9.167, 13.182], [6.18, 7.61, 15.401], [2.206, 7.385, 18.388], [3.66, 3.46, 13.422], [1.312, 9.882, 16.449], [9.411, 7.056, 12.079], [4.722, 2.204, 17.017], [5.943, 8.952, 14.326]]}, "structure_after_r2SCAN": {"cell_angstrom": [10.5, 10.5, 28.0], "elements": "Si Si O O Si O O Si O Si Si Si O O O O Si Si O O O O Si O O O O O Si O Si O O O O O Si O Si O Si O O O O O O O O O Si O Si Si Si Si O Si O O O O O Si Si O O O O O O Si O Hf O Hf O O O O O O O O O Hf O Hf Hf O O O O O O Hf Hf O Hf Hf O O O O O O Hf Hf O Hf Hf Hf O O Hf O Hf O O Hf O Hf O O Hf Hf O Hf O O O O O O Hf O O O O Hf O Hf O O La O O La O O O Ge O O Ge", "tags": "01100001000110100010110101011010010101101011100000010111000111101101010122212111112121121221121211112112222111212221222222221211222111221122111111111111111", "positions_angstrom": [[4.136, 7.156, 6.348], [8.147, 10.184, 12.196], [7.778, 4.427, 11.122], [8.192, 3.64, 8.666], [0.783, 10.255, 6.0], [3.46, 0.611, 9.032], [5.888, 6.121, 8.567], [5.059, 7.288, 12.032], [10.328, 5.417, 7.945], [1.398, 2.364, 6.494], [1.23, 7.497, 5.919], [10.083, 6.344, 13.106], [8.362, 9.34, 10.868], [1.045, 3.868, 6.07], [3.607, 2.402, 10.58], [9.166, 0.664, 8.865], [3.33, 0.616, 7.425], [4.938, 7.411, 8.964], [8.673, 5.456, 13.425], [4.761, 0.127, 6.886], [6.26, 4.501, 13.196], [9.832, 2.907, 13.153], [5.347, 4.935, 7.545], [2.92, 0.254, 11.837], [4.253, 4.158, 8.454], [0.146, 4.522, 15.084], [7.31, 9.97, 7.101], [1.32, 6.669, 9.942], [9.624, 8.319, 10.747], [4.71, 5.647, 6.229], [8.897, 3.9, 10.093], [0.608, 2.029, 7.875], [0.932, 1.259, 5.365], [1.183, 1.051, 10.174], [3.703, 7.352, 7.907], [2.234, 4.378, 10.356], [5.804, 9.42, 7.169], [4.796, 4.536, 11.059], [7.349, 5.366, 12.36], [8.168, 1.87, 6.72], [10.448, 1.559, 9.297], [9.794, 10.191, 6.596], [7.703, 1.251, 12.067], [7.349, 9.352, 13.293], [4.782, 8.709, 12.783], [0.265, 6.257, 5.476], [1.03, 7.616, 7.549], [5.348, 8.243, 6.101], [2.071, 10.156, 7.018], [5.714, 8.797, 8.673], [7.937, 3.423, 7.093], [9.743, 2.56, 10.356], [8.584, 0.428, 7.343], [2.796, 1.015, 10.44], [3.76, 3.882, 10.011], [1.056, 5.34, 10.816], [6.418, 3.913, 6.916], [10.377, 4.962, 6.383], [2.784, 7.264, 5.491], [4.502, 7.404, 10.514], [0.158, 7.277, 14.284], [10.069, 4.982, 10.32], [8.042, 1.968, 14.597], [0.256, 6.779, 8.714], [4.688, 4.614, 12.703], [0.493, 9.022, 11.126], [2.973, 2.084, 6.795], [9.502, 7.63, 9.282], [0.846, 8.879, 5.149], [0.873, 5.508, 12.446], [8.918, 4.305, 6.138], [8.837, 1.657, 13.225], [3.228, 0.838, 22.492], [9.848, 7.836, 21.028], [5.714, 2.586, 20.728], [8.536, 6.086, 18.475], [5.712, 6.085, 20.736], [4.373, 7.839, 18.913], [6.769, 2.208, 17.473], [7.19, 4.68, 15.872], [4.795, 6.052, 17.064], [9.626, 7.836, 18.996], [0.463, 9.584, 20.736], [9.754, 4.324, 18.912], [0.46, 6.086, 20.742], [0.765, 7.447, 16.279], [9.82, 6.169, 16.954], [1.935, 2.587, 22.12], [5.621, 7.962, 17.116], [8.476, 4.335, 22.497], [8.437, 2.591, 20.533], [1.979, 5.89, 16.565], [4.275, 9.514, 16.939], [3.19, 2.593, 20.536], [9.268, 0.835, 18.835], [9.848, 4.336, 21.025], [3.054, 2.677, 18.251], [1.932, 4.424, 18.691], [0.547, 4.371, 17.148], [8.417, 2.684, 18.426], [5.713, 9.585, 20.733], [9.429, 3.059, 16.756], [9.56, 10.642, 13.015], [3.188, 9.584, 20.54], [3.226, 4.335, 22.495], [8.434, 6.085, 20.54], [1.934, 6.084, 22.125], [3.024, 9.5, 18.469], [6.822, 9.94, 17.482], [8.61, 9.466, 18.316], [1.934, 9.584, 22.124], [5.43, 0.78, 16.827], [8.476, 0.838, 22.487], [8.475, 7.836, 22.498], [7.183, 9.584, 22.121], [7.332, 7.571, 18.012], [9.851, 0.836, 21.02], [6.035, 4.334, 22.546], [3.185, 6.085, 20.538], [7.185, 2.587, 22.117], [3.225, 7.835, 22.493], [4.601, 0.836, 21.022], [6.038, 0.838, 22.546], [0.785, 4.334, 22.552], [3.129, 6.074, 18.319], [7.183, 6.084, 22.123], [4.228, 6.186, 12.886], [5.803, 4.171, 17.165], [0.788, 0.837, 22.546], [0.785, 7.838, 22.556], [6.035, 7.836, 22.549], [0.917, 0.92, 14.826], [4.223, 0.882, 18.781], [1.761, 10.944, 17.734], [4.597, 4.335, 21.021], [8.437, 9.582, 20.538], [4.4, 4.234, 18.834], [10.028, 9.425, 16.787], [0.463, 2.588, 20.733], [4.598, 7.834, 21.022], [6.631, 6.777, 11.987], [8.721, 3.807, 14.971], [7.208, 4.501, 18.574], [1.807, 2.901, 16.654], [1.652, 3.079, 14.146], [1.8, 9.056, 15.555], [5.413, 10.804, 14.887], [1.445, 9.603, 13.023], [5.985, 8.013, 15.215], [1.902, 7.862, 18.106], [3.71, 3.647, 13.461], [0.923, 10.456, 16.249], [9.407, 7.182, 11.904], [4.418, 2.644, 16.73], [5.812, 9.318, 14.087]]}, "run_times": ["melt and quench of 2 cells with the learned potential PET-MAD, 64 runs (155 atoms): 2,180 to 5,433 s each on 4 vCPUs (AMD EPYC, Intel Xeon).", "r²SCAN relaxation, 128 runs (155 atoms): 104 to 811 s each on 16 vCPUs (AMD EPYC, Intel Xeon).", "HSE06 single point, 4 runs (155 atoms): 494 to 588 s each on 16 vCPUs (AMD EPYC)."]}